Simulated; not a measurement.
{"formula": "Hf3Zr3IrSb2", "space_group": "P-62m", "property": "Mössbauer parameters", "of": {"nucleus": "193Ir"}, "method": {"name": "r²SCAN", "program": "dft", "known_error": "These runs use's own PAW data, which differ from the ground state's."}, "notes": ["Spin–orbit coupling is left out, which can move the gradients at and beside Hf, Ir and Sb. In our tests it moved some heavy elements' by next to nothing, and Bi's in Bi₂Se₃ by over half."], "structure": {"cell": {"a": 7.817, "c": 3.657}, "sites": [["Hf", "3f", 0.2469, 0, 0], ["Zr", "3g", 0.5959, 0, 0.5], ["Ir", "1b", 0, 0, 0.5], ["Sb", "2c", "1/3", "2/3", 0]], "relaxed_in": "r²SCAN", "starting_structure": "a calculated one from the Open Quantum Materials Database"}, "values": {"sites": {"Ir": {"isomer_shift_mm_per_s": 2.57, "quadrupole_splitting_mm_per_s": 6.53, "Vzz_1e21_V_per_m2": 42.4, "asymmetry": 0, "Vzz_axis": "along c"}}}, "ground_state": {"method": "r²SCAN", "program": "dft", "energy_above_hull_meV_per_atom": 0, "magnetic_order": "none"}, "notes_on_the_results": {"notes": ["The parameters are for atoms at rest. Velocities are for the γ ray of 73 keV. The splitting has the sign of eQVzz, for the ground level's tabulated quadrupole moment Q of +751 mb (Stone, IAEA, INDC(NDS)-0833, 2021).", "By Löwdin's projections in the DFT code, Ir's d orbitals hold 7.89 electrons, and dxy + dx²−y² − (dxz + dyz)/2 − dz² is +0.05, with z along the axis of Vzz. These counts move charge from anions to cations, so they compare only between sites with like neighbours, and to about 0.03 electron. A positive imbalance makes Vzz more positive, but uneven p orbitals, which aren't counted, often outweigh it.", "The isomer shift is against Ir metal, from the density at the nucleus by a straight line that is fitted to the measured shifts of 7 sites. So few sites make the known error itself unsure, and five of them are complex ions, which we calculated in salts of our own choice."]}, "run_times": {"this_property": ["r²SCAN single point with electric field gradients (9 atoms, 2,662 k-points): 4.2 min on 4 vCPUs (Intel Xeon).", "r²SCAN single point with electric field gradients on a coarser k-mesh as a check (9 atoms, 1,088 k-points): 80 s on 4 vCPUs (Intel Xeon).", "r²SCAN single point (9 atoms, 686 k-points): 65 s on 4 vCPUs (AMD EPYC).", "Together these used 27 vCPU-minutes."]}}